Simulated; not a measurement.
{"formula": "ScMg2Ni", "space_group": "I4/mmm", "property": "Bader charges", "method": {"name": "r²SCAN, with Bader's analysis of the density", "program": "our DFT code", "known_error": "In our tests on over 100 crystals, our DFT code's and VASP's mean charges of an element differed by 0.01 e in the median, and by about 0.3 e at most, in perchlorates, where our DFT code's match a calculation with all the electrons."}, "notes": ["Sites are numbered by element in the order of the structure's list, and are given only where an element's atoms differ by 0.05 e or more.", "A Bader charge is not an oxidation state: in a salt it's usually smaller, and in an alloy it also counts how the atoms share the space.", "Our own script averages the atoms' charges, and gives any maximum of the density on a bond between two like atoms of a non-metal or metalloid to those atoms.", "Electrons between the atoms, as in an electride, count as an atom's unless the density has a maximum there."], "values": {"mean_charges_e": {"Sc": 1.34, "Mg": 0.58, "Ni": -2.49}, "charges_of_unlike_sites_e": {"Mg1": -0.18, "Mg2": 1.33}, "mean_basin_volumes_Å3": {"Sc": 13.2, "Mg": 15.8, "Ni": 30.2}}, "structure": {"cell": {"a": 4.456, "c": 15.136}, "sites": [["Sc", "4e", 0, 0, 0.157], ["Mg", "4c", 0, 0.5, 0], ["Mg", "4e", 0, 0, 0.3529], ["Ni", "4d", 0, 0.5, 0.25]], "relaxed_in": "r²SCAN", "starting_structure": "a calculated one from the Alexandria database"}, "ground_state": {"method": "r²SCAN", "program": "our DFT code", "energy_above_hull_meV_per_atom": 48, "magnetic_order": "none"}, "run_times": {"this_property": ["Our DFT code, r²SCAN single point with Bader charges (8 atoms, 576 k-points): 19 s on 4 vCPUs (AMD EPYC)."]}}